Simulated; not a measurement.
{"material": "amorphous SiO₂/largely crystalline HfO₂ with an oxide layer of 75% Na and 25% In", "family": "dipole layers between amorphous silica and largely crystalline hafnia", "design": {"dopant": "In", "codopant": "Na", "share": 75}, "added_cations_1e14_per_cm2": {"In": 1.81, "Na": 5.44}, "method": "Learned potentials made this structure. NEP89 quenched the two films, and PET-MAD relaxed them, and then, with every mass set to 25 u, melted the middle of the stack at 5000 K, held it at 3200 K for 4.5 ps, cooled it to 1400 K in 9 ps and then to 100 K, and relaxed it. r²SCAN at 500 eV (PAW, Γ point, dipole correction) then relaxed it for up to 12 steps, towards 0.12 eV/Å. Atoms tagged 0 stayed where the potentials put them, and those tagged 2 moved as one body. The undoped stacks' and crystalline oxides' values were calculated beforehand in the DFT code, with the same PAW files. A threshold shift is the vacuum step of a blank, which is the same stack with a layer of HfO₂, less this stack's.", "check_against_measurements": "This method missed its check: for six elements, differences between mean shifts were 0.32 V off, where 0.25 was allowed and predicting no change gives 0.44. That supports a large change's direction, and not its size. The other quantities are unchecked. No measured shift was compared for In. No measured shift was compared for Na.", "limits": "There is no silicon channel, gate metal or fixed charge, and the layer was put at the interface by hand. The potentials have no explicit long-range electrostatics. PET-MAD's energies favour large dipoles more than r²SCAN's do, so it probably exaggerates differences between layers. The slab's free faces can set its gap. The melt's height is fixed by an assumed volume for each oxide, which the added thickness mostly repeats.", "note": "This is one small glass. Its step scatters from glass to glass by 0.6 to 1.2 V, depending on the layer, so only the mean of many is a prediction. A state's shares are as the DFT code divides it among the atoms, and another division would give other shares.", "zero_of_the_shifts": "The blank only adds HfO₂ to HfO₂, which should shift nothing, yet its vacuum step lies 0.26 ± 0.05 V from that of the stack with no layer, for an unknown cause. So the zero of these shifts is unsure by about that much, and those from the blank were mostly more negative than the measured ones.", "threshold_shift_of_all_cells_V": {"mean": -1.382, "standard_error": 0.087, "cells": 126, "mean_from_the_stack_with_no_layer": -1.115}, "r2SCAN": {"vacuum_step_hafnia_less_silica_eV": -0.046, "slab_gap_eV": 3.405, "highest_filled_state_shares": {"O": 0.93, "Si": 0.0, "Hf": 0.03, "Na": 0.03, "In": 0.01}, "lowest_empty_state_shares": {"O": 0.57, "Si": 0.07, "Hf": 0.05, "Na": 0.07, "In": 0.23}, "threshold_shift_V": -0.961, "largest_force_left_eV_per_angstrom": 0.348, "dopants": {"In": {"effective_coordination_number": 4.71, "oxygen_bond_angstrom": 2.123, "share_of_its_oxygens_on_Si": 0.33, "share_of_its_oxygens_on_Hf": 0.56}, "Na": {"effective_coordination_number": 4.13, "oxygen_bond_angstrom": 2.358, "share_of_its_oxygens_on_Si": 0.59, "share_of_its_oxygens_on_Hf": 0.41}}, "Si_O_Si_bridges": 46, "oxygens_on_one_Si": 5, "O_O_bonds": 0}, "structure_from_the_learned_potentials": {"cell_angstrom": [10.5, 10.5, 28.0], "elements": "O Si O Si O O O O O O Si O Si O O O O Si O Si O O O Si O O Si O O O O Si Si Si O O Si O Si O O O O O O O Si Si Si O Si O Si Si O Si O O O O Si O Si Si O O O O O O Si O O Hf O O Hf Hf Hf Hf O Hf O O Hf O Hf Hf Hf Hf O Hf O O O Hf O O Hf Hf O O O O O O O O O O O Hf Hf O O O O O Hf O Hf Hf O Hf Hf O O O Hf O O O O O O O Hf O O O O O O O Na O O O Na O Na In O O In Na Na Na", "tags": "01110011101001001010010001100110000011100011000111010000011110111111101121121222211212222111122112211222212212121121222121121112222112111112121111111111111111", "positions_angstrom": [[3.092, 1.121, 7.503], [9.792, 8.681, 11.272], [5.262, 5.653, 9.876], [6.904, 9.548, 11.083], [2.183, 6.984, 5.711], [3.866, 6.94, 7.752], [1.687, 2.321, 9.439], [9.948, 8.313, 9.683], [3.255, 9.145, 11.242], [9.058, 6.115, 8.421], [1.979, 10.034, 11.059], [5.565, 9.463, 7.344], [1.804, 0.98, 8.468], [0.016, 5.81, 10.375], [3.583, 2.873, 5.689], [0.832, 9.074, 6.35], [8.8, 2.232, 10.531], [8.568, 6.41, 6.91], [1.797, 10.221, 9.451], [7.041, 9.083, 7.906], [3.903, 4.361, 7.986], [9.641, 7.331, 12.123], [1.005, 6.893, 8.023], [4.42, 4.039, 6.471], [9.868, 6.897, 6.021], [8.482, 9.614, 11.523], [5.522, 1.82, 10.668], [9.535, 0.22, 5.342], [8.294, 2.97, 7.971], [2.032, 1.056, 11.748], [6.228, 8.468, 12.038], [8.001, 0.454, 5.875], [0.483, 0.132, 6.077], [3.167, 1.306, 5.898], [6.786, 10.088, 5.137], [8.024, 4.979, 6.288], [2.621, 5.349, 11.603], [6.645, 5.459, 12.347], [7.628, 4.74, 13.518], [7.524, 7.674, 7.152], [7.779, 2.079, 5.696], [0.487, 0.898, 7.523], [6.91, 9.101, 9.512], [9.069, 5.493, 13.419], [7.997, 10.326, 7.404], [5.934, 3.531, 6.678], [3.774, 6.914, 6.108], [7.747, 2.871, 9.488], [2.586, 2.273, 10.826], [0.626, 9.458, 11.75], [7.532, 3.424, 6.62], [5.521, 3.286, 11.408], [3.947, 5.738, 8.859], [5.308, 9.598, 5.747], [4.627, 8.132, 5.396], [0.841, 7.464, 6.499], [4.285, 0.281, 5.33], [6.404, 1.987, 9.326], [6.195, 0.529, 11.418], [10.138, 3.967, 11.824], [9.199, 2.676, 12.133], [4.343, 5.45, 5.644], [10.317, 6.821, 9.164], [6.132, 4.764, 10.959], [7.432, 4.361, 10.046], [1.317, 5.81, 12.47], [2.645, 3.685, 11.566], [2.742, 5.774, 9.988], [9.666, 1.462, 12.983], [1.712, 0.873, 5.265], [10.198, 5.674, 12.092], [6.974, 4.851, 15.002], [3.905, 3.058, 20.857], [6.867, 8.241, 17.369], [3.216, 9.598, 17.068], [9.105, 8.304, 22.811], [1.624, 8.28, 17.601], [10.402, 3.053, 22.439], [2.491, 8.306, 21.338], [5.154, 3.054, 22.441], [6.626, 10.054, 21.049], [6.899, 1.163, 17.366], [2.923, 3.264, 17.182], [9.154, 6.552, 20.853], [9.537, 10.081, 18.719], [9.105, 1.306, 22.811], [10.402, 6.553, 22.439], [10.403, 10.052, 22.44], [7.739, 1.303, 21.336], [1.502, 4.834, 17.659], [2.787, 8.305, 19.237], [4.066, 3.023, 18.796], [5.864, 1.22, 15.532], [9.154, 10.052, 20.854], [3.856, 8.306, 22.814], [7.044, 4.963, 17.145], [2.951, 6.489, 17.21], [3.856, 4.81, 22.815], [2.49, 4.806, 21.34], [4.316, 6.434, 18.677], [8.252, 6.586, 17.114], [1.046, 4.804, 22.861], [3.856, 1.307, 22.814], [9.105, 4.805, 22.812], [1.377, 6.555, 21.05], [10.494, 1.371, 18.866], [9.156, 3.054, 20.853], [6.299, 8.303, 22.859], [0.341, 3.182, 17.138], [6.627, 3.053, 21.05], [3.89, 5.94, 12.399], [5.153, 10.053, 22.44], [1.546, 1.426, 17.255], [8.088, 8.285, 19.152], [6.298, 1.303, 22.862], [2.188, 1.239, 15.484], [1.376, 3.054, 21.052], [1.377, 10.056, 21.051], [7.74, 4.803, 21.336], [8.006, 1.316, 19.2], [2.489, 1.305, 21.34], [9.475, 6.597, 18.748], [7.871, 3.018, 17.163], [7.739, 8.304, 21.336], [4.226, 9.954, 18.759], [2.815, 4.828, 19.252], [5.315, 1.5, 18.614], [3.905, 10.055, 20.856], [5.153, 6.553, 22.439], [6.626, 6.553, 21.049], [3.905, 6.556, 20.855], [8.023, 4.86, 19.072], [5.741, 9.952, 17.436], [1.047, 8.304, 22.863], [5.356, 4.515, 18.397], [2.783, 1.228, 19.049], [9.361, 3.05, 18.696], [5.322, 8.164, 18.966], [0.466, 6.559, 17.213], [1.047, 1.303, 22.863], [5.698, 6.527, 17.112], [6.298, 4.802, 22.861], [6.529, 8.514, 15.408], [0.121, 8.306, 19.018], [4.476, 6.615, 15.246], [0.592, 10.018, 17.235], [7.829, 3.223, 12.936], [3.981, 1.63, 10.298], [10.468, 3.768, 9.436], [8.246, 10.122, 17.169], [0.95, 0.595, 13.804], [4.29, 7.973, 12.486], [0.065, 4.803, 19.067], [3.737, 8.565, 14.336], [4.825, 9.857, 15.431], [7.795, 7.695, 13.692], [7.584, 1.135, 13.955], [3.936, 2.503, 15.16]]}, "structure_after_r2SCAN": {"cell_angstrom": [10.5, 10.5, 28.0], "elements": "O Si O Si O O O O O O Si O Si O O O O Si O Si O O O Si O O Si O O O O Si Si Si O O Si O Si O O O O O O O Si Si Si O Si O Si Si O Si O O O O Si O Si Si O O O O O O Si O O Hf O O Hf Hf Hf Hf O Hf O O Hf O Hf Hf Hf Hf O Hf O O O Hf O O Hf Hf O O O O O O O O O O O Hf Hf O O O O O Hf O Hf Hf O Hf Hf O O O Hf O O O O O O O Hf O O O O O O O Na O O O Na O Na In O O In Na Na Na", "tags": "01110011101001001010010001100110000011100011000111010000011110111111101121121222211212222111122112211222212212121121222121121112222112111112121111111111111111", "positions_angstrom": [[3.092, 1.121, 7.503], [9.808, 8.617, 11.271], [5.306, 5.588, 9.822], [6.867, 9.434, 11.074], [2.183, 6.984, 5.711], [3.866, 6.94, 7.752], [1.727, 2.302, 9.446], [9.922, 8.284, 9.675], [3.178, 8.999, 11.142], [9.058, 6.115, 8.421], [1.964, 9.976, 11.009], [5.565, 9.463, 7.344], [1.804, 0.98, 8.468], [0.084, 5.758, 10.315], [3.583, 2.873, 5.689], [0.832, 9.074, 6.35], [8.969, 2.116, 10.43], [8.568, 6.41, 6.91], [1.782, 10.194, 9.408], [7.041, 9.083, 7.906], [3.903, 4.361, 7.986], [9.769, 7.243, 12.079], [1.005, 6.893, 8.023], [4.42, 4.039, 6.471], [9.868, 6.897, 6.021], [8.438, 9.458, 11.597], [5.574, 1.727, 10.664], [9.535, 0.22, 5.342], [8.294, 2.97, 7.971], [2.13, 0.973, 11.706], [6.133, 8.283, 11.87], [8.001, 0.454, 5.875], [0.483, 0.132, 6.077], [3.167, 1.306, 5.898], [6.786, 10.088, 5.137], [8.024, 4.979, 6.288], [2.726, 5.27, 11.606], [6.765, 5.356, 12.243], [7.78, 4.546, 13.318], [7.524, 7.674, 7.152], [7.779, 2.079, 5.696], [0.487, 0.898, 7.523], [6.959, 9.073, 9.495], [9.192, 5.343, 13.277], [7.997, 10.326, 7.404], [5.934, 3.531, 6.678], [3.774, 6.914, 6.108], [7.83, 2.756, 9.49], [2.661, 2.214, 10.808], [0.604, 9.455, 11.71], [7.532, 3.424, 6.62], [5.572, 3.21, 11.377], [3.947, 5.738, 8.859], [5.308, 9.598, 5.747], [4.627, 8.132, 5.396], [0.841, 7.464, 6.499], [4.285, 0.281, 5.33], [6.502, 1.849, 9.351], [6.171, 0.407, 11.427], [10.316, 3.856, 11.703], [9.41, 2.541, 12.031], [4.343, 5.45, 5.644], [10.322, 6.804, 9.155], [6.18, 4.68, 10.881], [7.483, 4.247, 10.008], [1.415, 5.735, 12.439], [2.768, 3.619, 11.546], [2.785, 5.753, 10.004], [9.998, 1.369, 12.867], [1.712, 0.873, 5.265], [10.325, 5.565, 12.011], [7.094, 4.668, 14.762], [4.815, 3.177, 20.233], [7.628, 8.41, 16.727], [3.967, 9.957, 16.703], [10.016, 8.423, 22.187], [2.497, 8.398, 16.892], [11.313, 3.172, 21.816], [3.401, 8.425, 20.715], [6.065, 3.173, 21.817], [7.536, 10.173, 20.425], [7.744, 1.338, 16.714], [3.853, 3.395, 16.527], [10.065, 6.672, 20.23], [10.369, 10.202, 18.011], [10.016, 1.425, 22.187], [11.312, 6.672, 21.815], [11.314, 10.172, 21.816], [8.65, 1.423, 20.712], [2.372, 4.936, 16.986], [3.668, 8.345, 18.584], [4.934, 3.196, 18.189], [6.64, 1.36, 15.002], [10.065, 10.172, 20.23], [4.767, 8.426, 22.191], [7.819, 5.074, 16.744], [3.785, 6.597, 16.589], [4.766, 4.929, 22.191], [3.4, 4.926, 20.716], [5.113, 6.633, 18.106], [9.041, 6.688, 16.482], [1.957, 4.923, 22.238], [4.766, 1.426, 22.19], [10.016, 4.924, 22.188], [2.288, 6.675, 20.426], [11.456, 1.422, 18.204], [10.066, 3.173, 20.229], [7.209, 8.422, 22.235], [1.299, 3.198, 16.485], [7.538, 3.172, 20.427], [3.996, 5.864, 12.392], [6.064, 10.172, 21.816], [2.568, 1.441, 16.686], [8.977, 8.449, 18.484], [7.208, 1.422, 22.238], [3.458, 1.212, 14.881], [2.287, 3.173, 20.428], [2.287, 10.175, 20.427], [8.651, 4.923, 20.712], [8.95, 1.392, 18.547], [3.4, 1.424, 20.716], [10.33, 6.729, 18.074], [8.777, 3.186, 16.601], [8.65, 8.423, 20.712], [5.176, 10.134, 18.236], [3.645, 4.947, 18.618], [6.222, 1.715, 18.033], [4.815, 10.174, 20.232], [6.064, 6.672, 21.816], [7.536, 6.672, 20.425], [4.816, 6.676, 20.231], [8.916, 5.01, 18.515], [6.628, 10.147, 16.925], [1.958, 8.423, 22.239], [6.214, 4.723, 17.983], [3.671, 1.428, 18.486], [10.309, 3.114, 18.05], [6.202, 8.328, 18.382], [1.306, 6.665, 16.547], [1.958, 1.422, 22.24], [6.516, 6.687, 16.578], [7.208, 4.922, 22.238], [7.019, 8.803, 14.828], [1.007, 8.463, 18.279], [5.219, 6.638, 14.824], [1.428, 10.166, 16.41], [8.001, 3.055, 12.735], [4.043, 1.579, 10.233], [10.514, 3.739, 9.34], [9.095, 10.28, 16.419], [1.351, 0.651, 13.861], [4.199, 7.935, 12.475], [0.922, 4.896, 18.362], [3.997, 8.597, 14.362], [5.185, 10.249, 14.922], [7.852, 7.435, 13.286], [8.315, 0.171, 13.815], [5.044, 2.908, 14.529]]}, "run_times": ["melt and quench of 2 cells with the learned potential PET-MAD, 64 runs (158 atoms): 2,750 to 7,012 s each on 4 vCPUs (AMD EPYC, Intel Xeon).", "r²SCAN relaxation, 126 runs (158 atoms): 117 to 786 s each on 16 vCPUs (AMD EPYC, Intel Xeon).", "HSE06 single point, 4 runs (158 atoms): 365 to 646 s each on 16 vCPUs (AMD EPYC)."]}